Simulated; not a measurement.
{"formula": "BaNi2Ge", "space_group": "Pmmn", "property": "orbital make-up of the electronic states", "method": {"name": "r²SCAN, with Löwdin's projections of the states", "program": "our DFT code", "known_error": "In our tests on 61 crystals, our DFT code and VASP agreed within 0.05 eV on a centre and 1 point on a share nine times in ten, but another choice of orbitals often changes a share by 10 to 60% of itself, and typically moves a centre by 0.1 eV, or by 0.3 for an early metal's d and 0.7 for a metal's p."}, "notes": ["Our DFT code projects the states on free atoms' orbitals, made orthogonal by Löwdin's method, and our own script averages over energy, so counts and shares are approximate.", "A shell's centre is the mean energy of the middle 80% of its filled states, over all its element's atoms, and its marks are the means around their 10% and 90% points. Its count includes its share of the bonds, so a formally empty shell has one too.", "Energies are from the Fermi level, and states are counted down to −12 eV, or −17 for Ba 5p, Ge 4s and Ge 4p. A shell may have gaps between its marks, so its centre is a mean and needn't be a level. Weight in a distant band can pull a mark far out, and the centre too.", "Densities of states are of both spins, and are converged to about 5%, except beside narrow peaks and in dips. Those at the Fermi level are averaged over about 0.1 eV, so beside a steep edge they take in its tail.", "The rest of the states lies in shells that aren't named, such as most elements' outer s, or in no orbital, as between the atoms. Most metals' empty p shells aren't projected on, so their neighbours' counts and shares take in part of that weight.", "The empty d shell of Ba is projected on for the shares, and not for the counts.", "The d shell of Ba is wide enough to take in part of the neighbours' states, so its weight at the Fermi level can be too high.", "These states are calculated without spin–orbit coupling, which would split Ba 5p."], "structure": {"origin_choice": 2, "cell": {"a": 4.125, "b": 6.624, "c": 5.993}, "sites": [["Ba", "2a", 0.25, 0.25, 0.1218], ["Ni", "4e", 0.25, 0.0649, 0.5927], ["Ge", "2b", 0.25, 0.75, 0.3938]], "relaxed_in": "r²SCAN", "starting_structure": "a calculated one from the Open Quantum Materials Database"}, "values": {"filled_shells": {"Ba 5p": {"electrons_per_atom": 6.0, "centre_eV": -14.09, "lower_mark_eV": -14.4, "upper_mark_eV": -13.6}, "Ni 3d": {"electrons_per_atom": 9.0, "centre_eV": -1.92, "lower_mark_eV": -3.4, "upper_mark_eV": -0.9}, "Ge 4s": {"electrons_per_atom": 1.5, "centre_eV": -9.37, "lower_mark_eV": -10.2, "upper_mark_eV": -5.8}, "Ge 4p": {"electrons_per_atom": 3.6, "centre_eV": -3.39, "lower_mark_eV": -5.4, "upper_mark_eV": -0.9}}, "states_at_the_fermi_level_per_eV_per_atom": 0.48, "mean_states_per_eV_per_atom_in_ranges_from_the_fermi_level": {"−1.5 to 0 eV": 1.16, "−0.3 to 0 eV": 0.36, "0 to 0.3 eV": 0.67, "0 to 1.5 eV": 0.65}, "shares_at_the_fermi_level_percent": {"Ni 3d": 49, "Ba 5d": 22, "Ge 4p": 16, "Ge 4s": 1, "the rest": 12}, "states_at_the_fermi_level_per_eV_per_atom_of_its_element": {"Ba 5d": 0.41, "Ni 3d": 0.47, "Ge 4s": 0.024, "Ge 4p": 0.31}}, "ground_state": {"method": "r²SCAN", "program": "our DFT code", "energy_above_hull_meV_per_atom": 19, "magnetic_order": "none"}, "notes_on_the_results": {"notes": ["Within 1.5 eV of the Fermi level the density of states, per eV and atom and averaged over about 0.1 eV, is highest (2.79) at −1.10 eV. It stays above half of that from −1.33 to −0.83 eV. Within 1.5 eV of the Fermi level it is lowest (0.33) at −0.25 eV."]}, "run_times": {"this_property": ["Our DFT code, r²SCAN single point with density of states, 2 runs (8 atoms, 324 k-points, 1,760-point k-mesh for the density of states): 29 to 33 s each on 16 vCPUs (Intel Xeon).", "Of these, the runs added for the analysis of the shells used 8.8 vCPU-minutes.", "Of these, the runs added for the analysis of the Fermi level used 7.7 vCPU-minutes."]}}